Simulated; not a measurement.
{"formula": "Ga4GeSb2Te", "space_group": "I-42m", "property": "point defect", "of": {"defect": "Mg on Ga's site"}, "method": {"name": "HSE06 supercell at one k-point, with the atoms held where r²SCAN+rVV10 left them after a search in PBEsol, and corrected for its size", "program": "VASP 6.6.1, with our DFT code for the band gap and the permittivities, and pydefect 0.10.1 for the correction", "known_error": "Only two deep acceptors' levels were checked, which were 0.06 and 0.13 eV deeper than measured."}, "notes": ["Charges from +1 to −1 were calculated, in a supercell of 48 atoms whose images lie 11.3 Å apart. There, at one mean-value k-point, away from Γ, VASP relaxed eight defect structures with PBEsol, and then, with r²SCAN+rVV10, the best at each charge that the defect held. A relaxation stops, often at its first step in the second functional, once it is predicted to gain under 4 meV more in the first or 8 meV in the second, and that gain is counted. One that runs out of steps may have up to 50 meV left. The size correction (after Kumagai and Oba) uses a static permittivity of 16.1 to 16.5 by axis.", "Only the nearest neighbours are listed, so longer bonds may be left out.", "A shallow level's depth isn't the hybrid's own, since the model takes its mass and permittivity from the study in r²SCAN.", "The remaining notes are on the crystal's structure and ground state.", "The ground state's two gaps alone don't show whether spin–orbit coupling has inverted the bands.", "Without spin–orbit coupling, a narrow gap in r²SCAN+rVV10 of a compound of Sb, Te, Hg or Tl can be too wide as well as too narrow.", "With spin–orbit coupling a gap in r²SCAN+rVV10 is usually too narrow, unless the bands are inverted, so it needn't be nearer the real one than the gap without."], "values": {"host_band_gap_eV": 0.91, "stable_charges": [0, -1], "transition_levels": [{"charges": "0/-1", "above_valence_band_eV": 0.01, "below_conduction_band_eV": 0.9, "kind": "shallow acceptor"}]}, "structure": {"cell": {"a": 6.022, "c": 12.047}, "sites": [["Ga", "8i", 0.228, 0.228, 0.1223], ["Ge", "2a", 0, 0, 0], ["Sb", "4d", 0, 0.5, 0.25], ["Te", "2b", 0, 0, 0.5]], "relaxed_in": "r²SCAN+rVV10", "starting_structure": "a calculated one, made by putting other elements into a structure from the Materials Project or the Crystallography Open Database and relaxing it with the learned potential PET-OMat"}, "ground_state": {"method": "r²SCAN+rVV10", "program": "our DFT code", "energy_above_hull_meV_per_atom": 5, "magnetic_order": "none"}, "notes_on_the_results": {"notes": ["VASP then ran HSE06 on two of the defect's structures and on the perfect cell, with the atoms held. Those are the states that were stable in r²SCAN or might become so, and the hybrid hasn't tested any other charge. The valence-band top is the perfect cell's highest level, moved by r²SCAN's step from its k-point to the true top, and the gap of 0.9 eV is HSE06's by our DFT code. These values leave out spin–orbit coupling, which narrows the ground state's gap by 0.19 eV.", "As the Fermi level rises through the gap, the defect's charge goes from 0 to −1. (0/−1) is shallow: no deeper state of its hole was found, and a hydrogen-like model with a calculated band mass of 0.26 free-electron masses binds it by roughly 0.013 eV. No positive state was found to be stable in the gap.", "Counting from the valence-band top, the study from r²SCAN+rVV10's energies, in the same gap, has (0/−1) shallow, about 0.013 eV from the valence-band top by a hydrogen-like model.", "At a charge of −1, it has 1 Ge at 2.54 Å, 2 Sb at 2.71 Å and 1 Te at 2.78 Å, where Ga had 1 Ge at 2.44 Å, 2 Sb at 2.63 Å and 1 Te at 2.75 Å."]}, "run_times": {"this_property": ["Our DFT code, r²SCAN single point, 2 runs (8 atoms): 8 s (75 k-points) and 9 s (200 k-points) on 4 vCPUs (Intel Xeon).", "Our DFT code, r²SCAN single point with band energies, 3 runs (8 atoms, 5×5×5 k-mesh): from 9 s (bands at 4 k-points) to 20 s (bands at 70 k-points) on 4 vCPUs (Intel Xeon), summing to 39 s.", "Our DFT code, HSE06 single point with band energies (8 atoms, 75 k-points, bands at 1 k-point): 53 s on 16 vCPUs (AMD EPYC).", "Our DFT code, r²SCAN DFPT Γ-point phonons, permittivity and Born charges with their ground state (8 atoms, 200 k-points, further k-points of its own for the field's response): 2.4 min on 16 vCPUs (Intel Xeon).", "pydefect, finite-size charge corrections, 8 runs: 2 s each on 4 vCPUs (AMD EPYC), summing to 16 s.", "Its runs, timed or not, include those on the perfect crystal, and the semilocal search for the defect's structures."]}}